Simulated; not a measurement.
{"property": "core-level binding energies and their shifts (XPS)", "surface": "bare Rh(111)", "species": "CH2 (methylene), adsorbed whole. Its C is bonded to 3 Rh of the surface; 1 of its H is bonded to 1 Rh of the surface.", "structure_from": "r²SCAN+rVV10 in our DFT code relaxed it, after a search with a learned potential. It's the lowest structure found in which the adsorbate stays whole, but the search also met a lower product of a reaction. In that functional it lies at -4.32 eV from the clean slab and the free adsorbate.", "series": ["Core levels after adsorption of CHx on bare Rh(111), changing the number of H", "Core levels after adsorption of CH2 on the close-packed faces of bare metals, changing the metal"], "slab": "The slab was cut from the bulk crystal, with 4 atomic layers. The lowest 2 are held at the bulk's places. Here its cell has 64 Rh, C and 2 H in all, on 0.99 nm², which makes 1.01 of the added species per nm².", "definition": "A binding energy is the energy that takes one electron out of that atom's core shell, with the other electrons relaxed and the nuclei held, as in the main line of an X-ray photoelectron spectrum (XPS). It counts from the Fermi level. For a shift from a gas, the clean face's work function is added. A shift is this line less the other, so that a positive one is a higher binding energy. Its initial-state part is the change in the depth of the shell's Kohn–Sham level without a hole, and its final-state part is the rest, which is negative where the hole is better screened. Satellites, multiplets and vibrations are left out.", "method": "Plane-wave PAW DFT in VASP 6.6.1, in r²SCAN, RPBE and PBEsol, all on that one structure, with a cutoff of 450 eV, real-space projectors, Gaussian smearing of 0.15 eV, a Γ-centred 3×3 mesh, and the Coulomb kernel cut off across the vacuum. The PAW files are Rh, C and H. Each energy is the difference of two self-consistent total energies, with and without the hole (ΔSCF). The hole is spherical and has no spin, and the rest of the core is frozen. The runs have no spin. The electron goes to the Fermi level. Our own classical correction, for a charge and its mirror image with the calculated dipole, takes out the repulsion of the hole's periodic images. Charges are Bader's, from critic2, and count the hole's own. They're only a rough guide to a shift, since a hole makes its atom's basin swell, and the border between two atoms of one element moves easily. So a species' gain of Bader electrons overstates what the hole draws from the slab, most of all where its atom is bonded to the surface. A bond here is a distance within about 0.4 Å of the sum of two covalent radii.", "scale": "The calculation gives only differences, so each functional is made to match one measured line of each element, which no shift depends on: C 1s at 290.84 eV in CH4 gas (as given by Wang and Chong, 2025); Rh 3d5/2 at 307.2 eV from the Fermi level in rhodium (as given by the X-Ray Data Booklet).", "known_errors": "Our lab check was on faces of metals, clean and with atoms or small molecules. r²SCAN missed 19 measured shifts of the substrate's own top atoms by 0.07 eV on average, or 20% of their mean size (RPBE by 0.06 eV and PBEsol by 0.06 eV), and by 0.1 at most, and had the right sign in 15 of the 15 of 0.2 eV or more. It missed 34 binding energies by 0.20 eV on average, or 0.05% (RPBE by 0.26 eV and PBEsol by 0.27 eV), and by 0.7 at most. In a change of those from one species or surface to another it missed by 0.29 eV, or 23% of the changes' mean size. That met our own marks. On the molecules by which we chose the PAW files, r²SCAN's shifts differed on average from those of all-electron PySCF, whose whole core relaxes, by 0.05 eV for C (1%; 10 molecules; 0.03 eV in the final-state part alone). No all-electron calculation has tested the frozen core of Rh. In tests on Al, Cu or Ru, a line moved by 0.02 eV on average and 0.07 at most with the holes twice as far apart, at the same coverage (6 holes, in PBEsol); by 0.01 eV on average and 0.02 at most with a finer k-mesh (6 holes, in PBEsol); by 0.04 eV on average and 0.14 at most with a cutoff of 600 eV and exact projectors (6 holes, in r²SCAN). At the top of a tall species the holes' distance moved one by 0.11 eV. No thicker slab of a metal was tested. No shift of a surface species from a free molecule was checked against measurements, and such a one also has the error of the face's vacuum level. The lines are for this coverage, and include the field of the species in the other cells. In three PBEsol tests outside metals, a quarter of the coverage moved a line by 0.14 to 0.37 eV, or 14 to 27% of the species' change to the vacuum level. A line also depends on its structure: bonds 0.02 Å shorter moved one molecule's Hf 4f by 0.22 eV.", "substrate": {"about": "Its own lines are of a hole in a supercell of 64 atoms of the bulk crystal, at the slab's calculated lattice. The scales' crystals have lattices of their own, so even a pure metal's line can differ a little from the one that sets its scale.", "binding_energy_eV": {"Rh 3d5/2": {"r²SCAN": 307.22, "RPBE": 307.22, "PBEsol": 307.22}}, "clean_face's_work_function_eV": {"r²SCAN": 5.14, "RPBE": 4.97, "PBEsol": 5.29}, "work_function_with_the_species_in_r²SCAN_eV": 4.89}, "lines": [{"line": "C 1s", "atom": "C1", "which_is": "C in CH2, bonded to 2 H, and to 3 Rh of the surface", "atoms_like_it_with_itself": 1, "bond_lengths_ang": {"H": [1.1, 1.21], "surface Rh": [2.0, 2.01, 2.16]}, "height_over_the_clean_face's_outermost_heavy_atom_ang": 1.4, "binding_energy_eV": {"r²SCAN": 283.64, "RPBE": 283.74, "PBEsol": 283.86}, "shifts": [{"from": "free CH4's C bonded to 4 H", "eV": {"r²SCAN": -2.06, "RPBE": -2.13, "PBEsol": -1.69}, "initial-state_part_in_r²SCAN_eV": 2.82, "final-state_part_in_r²SCAN_eV": -4.88}], "in_r²SCAN": {"bader_charge_without_and_with_the_hole_e": [-0.39, -1.0], "species'_gain_of_bader_electrons_with_the_hole": 1.05, "correction_for_the_hole's_images_already_included_eV": 0.0}}, {"line": "Rh 3d5/2", "atom": "Rh2", "which_is": "surface Rh bonded to H and 9 Rh, and to C of the species", "atoms_like_it_with_itself": 1, "bond_lengths_ang": {"H": [1.78], "Rh": "2.64 to 2.73", "species C": [2.16]}, "height_over_the_clean_face's_outermost_heavy_atom_ang": 0.1, "binding_energy_eV": {"r²SCAN": 307.14, "RPBE": 307.12, "PBEsol": 307.11}, "shifts": [{"from": "the substrate's own line", "eV": {"r²SCAN": -0.08, "RPBE": -0.1, "PBEsol": -0.11}, "initial-state_part_in_r²SCAN_eV": -0.2, "final-state_part_in_r²SCAN_eV": 0.12}], "in_r²SCAN": {"bader_charge_without_and_with_the_hole_e": [0.07, -0.05], "correction_for_the_hole's_images_already_included_eV": 0.0}}, {"line": "Rh 3d5/2", "atom": "Rh3", "which_is": "surface Rh bonded to 9 Rh, and to C of the species", "atoms_like_it_with_itself": 2, "bond_lengths_ang": {"Rh": "2.66 to 2.74", "species C": [2.01]}, "height_over_the_clean_face's_outermost_heavy_atom_ang": 0.1, "binding_energy_eV": {"r²SCAN": 307.08, "RPBE": 307.06, "PBEsol": 307.04}, "shifts": [{"from": "the substrate's own line", "eV": {"r²SCAN": -0.13, "RPBE": -0.16, "PBEsol": -0.17}, "initial-state_part_in_r²SCAN_eV": -0.29, "final-state_part_in_r²SCAN_eV": 0.16}], "in_r²SCAN": {"bader_charge_without_and_with_the_hole_e": [0.06, -0.07], "correction_for_the_hole's_images_already_included_eV": 0.0}}], "agreement_of_the_functionals": {"shifts_whose_sign_they_agree_on": 2, "shifts_whose_sign_they_disagree_on": 0, "other_shifts_within_0.1_eV_of_zero_in_one_or_more": 1, "their_mean_span": "0.17 eV, or 22% of the shifts' mean size"}, "clean_face's_top_atoms'_binding_energies_in_r²SCAN_eV": ["Rh bonded to 9 Rh, 0.0 Å deep: 306.79", "Rh bonded to 12 Rh, 2.2 Å deep: 307.41"], "structure": {"about": "In Å, with z along the outward normal. The atoms with lines are numbered, and the rest of the species and the slab's nearest atoms follow.", "cell_ang": [[10.714, 0.0, 0.0], [-5.357, 9.279, 0.0], [0.0, 0.0, 19.0]], "atoms": ["C1 0.00 0.00 0.00", "Rh2 1.47 0.83 -1.35", "Rh3 0.10 -1.51 -1.32", "H 1.01 0.57 0.35", "H -0.41 -0.22 0.99", "Rh -1.26 0.83 -1.32", "Rh 2.75 1.58 -3.53", "Rh 1.42 -3.81 -1.42", "Rh 4.12 0.82 -1.42", "Rh 2.78 3.15 -1.42", "Rh -1.24 -3.80 -1.42", "Rh 1.41 -0.74 -3.57", "Rh 2.81 -1.53 -1.42", "Rh -1.25 -0.73 -3.57", "Rh 0.07 1.58 -3.57", "Rh 0.08 3.18 -1.42", "Rh -2.63 -1.52 -1.42", "Rh 0.09 -3.06 -3.58"]}, "run_times": ["the ground state of a slab in VASP, in PBEsol and then RPBE and then r²SCAN (67 atoms): 1,515 s on 16 vCPUs (AMD EPYC).", "a core hole of a slab in VASP, in PBEsol and then RPBE and then r²SCAN, 3 runs (67 atoms): 1,762 to 2,384 s each on 16 vCPUs (AMD EPYC, Intel Xeon)."]}